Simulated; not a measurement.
{"formula": "LaYBiO2", "space_group": "I4mm", "property": "Bader charges", "method": {"name": "r²SCAN, with Bader's analysis of the density", "program": "our DFT code", "known_error": "In our tests on over 100 crystals, our DFT code's and VASP's mean charges of an element differed by 0.01 e in the median, and by about 0.3 e at most, in perchlorates, where our DFT code's match a calculation with all the electrons."}, "notes": ["A Bader charge is not an oxidation state: in a salt it's usually smaller, and in an alloy it also counts how the atoms share the space.", "Our own script averages the atoms' charges, and gives any maximum of the density on a bond between two like atoms of a non-metal or metalloid to those atoms.", "Electrons between the atoms, as in an electride, count as an atom's unless the density has a maximum there.", "The values leave out spin–orbit coupling."], "structure": {"cell": {"a": 3.968, "c": 13.899}, "sites": [["La", "2a", 0, 0, 0], ["Y", "2a", 0, 0, 0.333], ["Bi", "2a", 0, 0, 0.671], ["O", "4b", 0, 0.5, 0.4087]], "relaxed_in": "r²SCAN", "starting_structure": "a calculated one from the Open Quantum Materials Database"}, "values": {"mean_charges_e": {"La": 1.95, "Y": 2.09, "Bi": -1.24, "O": -1.4}, "mean_basin_volumes_Å3": {"La": 20.7, "Y": 14.8, "Bi": 46.6, "O": 13.7}}, "ground_state": {"method": "r²SCAN", "program": "our DFT code", "energy_above_hull_meV_per_atom": 20, "magnetic_order": "none"}, "run_times": {"this_property": ["Our DFT code, r²SCAN single point with Bader charges (5 atoms, 800 k-points): 15 s on 4 vCPUs (AMD EPYC)."]}}